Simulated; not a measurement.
{"formula": "La2Y2Co", "space_group": "C2/m", "property": "magnetic moments under pressure", "method": {"name": "r²SCAN, from cells of slightly less and more volume with the shape and atoms relaxed, at 0 K", "program": "dft", "known_error": "In our tests of r²SCAN on three strongly magnetic metals, the net moment's fall with pressure was within 12% of the measured one in two of them, but three times too small in YFe₂, and in 29 crystals whose d ln m/d ln V was 1 or more, another meta-GGA found no magnetic order in half, and typically differed by a factor of two in the rest."}, "notes": ["The remaining notes are on the crystal's structure and ground state.", "r²SCAN puts the magnetic metals Cr, Fe and Co too low in energy beside many of their compounds, so one that has been made can seem unstable, most of all where that element is among its competing phases."], "caution": "The crystal's structure or ground state is in some doubt; see the notes after the results.", "structure": {"cell": {"a": 24.334, "b": 4.103, "c": 6.194, "beta": 89.3}, "sites": [["La", "4i", 0.0532, 0, 0.2597], ["La", "4i", 0.3107, 0, 0.5582], ["Y", "4i", 0.1876, 0, 0.9585], ["Y", "4i", 0.4291, 0, 0.2332], ["Co", "4i", 0.1277, 0, 0.5901]], "relaxed_in": "r²SCAN", "starting_structure": "a calculated one from the Alexandria database"}, "values": {"log_moment_slope_with_log_volume": 3.17, "hydrostatic_bulk_modulus_GPa": 30.6}, "ground_state": {"method": "r²SCAN", "program": "dft", "energy_above_hull_meV_per_atom": 75, "magnetic_order": "ferromagnetic"}, "notes_on_the_results": {"notes": ["With 2% less and more volume (steps of 0.02 in ln V), and the shape and atoms relaxed, in the same magnetic order, the pressure changes by +0.63 and −0.59 GPa, which is a bulk modulus of 30.6 GPa. Each 1% of volume changes a by 0.40%, b by 0.11% and c by 0.49%, and the angles too.", "The integral of the spin density's size, which is 0.16 μB per atom, changes by −5.73% when squeezed and by +6.96% when stretched, so d ln m/d ln V is 3.17. The net moment changes by +0.010 and −0.022 μB per formula unit.", "The remaining notes are on the crystal's structure and ground state.", "DFT often gives a metal weak moments that the real one lacks, so this one's may not be real."]}, "run_times": {"this_property": ["r²SCAN relaxation in a fixed cell, 9 runs (10 atoms, 336 k-points, spin-polarised): from 97 s to 5.4 min (both of those: 3 steps) on 16 vCPUs, summing to 29 min."]}}